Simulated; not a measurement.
{"formula": "Ga8Al3", "space_group": "C2/m", "property": "Bader charges", "method": {"name": "r²SCAN, with Bader's analysis of the density", "program": "our DFT code", "known_error": "In our tests on over 100 crystals, our DFT code's and VASP's mean charges of an element differed by 0.01 e in the median, and by about 0.3 e at most, in perchlorates, where our DFT code's match a calculation with all the electrons."}, "notes": ["Sites are numbered by element in the order of the structure's list, and are given only where an element's atoms differ by 0.05 e or more.", "A Bader charge is not an oxidation state: in a salt it's usually smaller, and in an alloy it also counts how the atoms share the space.", "Our own script averages the atoms' charges, and gives any maximum of the density on a bond between two like atoms of a non-metal or metalloid to those atoms.", "Electrons between the atoms, as in an electride, count as an atom's unless the density has a maximum there."], "structure": {"cell": {"a": 9.156, "b": 4.189, "c": 10.09, "beta": 103.66}, "sites": [["Ga", "4i", 0.1829, 0, 0.2738], ["Ga", "4i", 0.2725, 0, 0.9095], ["Ga", "4i", 0.3664, 0, 0.5462], ["Ga", "4i", 0.455, 0, 0.1818], ["Al", "2a", 0, 0, 0], ["Al", "4i", 0.092, 0, 0.6365]], "relaxed_in": "r²SCAN", "starting_structure": "a calculated one from the Alexandria database"}, "values": {"mean_charges_e": {"Ga": -0.23, "Al": 0.62}, "charges_of_unlike_sites_e": {"Ga1": -0.21, "Ga2": -0.22, "Ga3": -0.27, "Ga4": -0.23, "Al1": 0.66, "Al2": 0.6}, "mean_basin_volumes_Å3": {"Ga": 18.1, "Al": 14.3}}, "ground_state": {"method": "r²SCAN", "program": "our DFT code", "energy_above_hull_meV_per_atom": 126, "magnetic_order": "none"}, "run_times": {"this_property": ["Our DFT code, r²SCAN single point with Bader charges (11 atoms, 540 k-points): 17 s on 16 vCPUs (AMD EPYC)."]}}